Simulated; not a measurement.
{"formula": "Li2Tl2Se3S", "space_group": "C2", "property": "refractive index and optical absorption", "method": {"name": "r²SCAN+rVV10 by independent particles, moved to HSE06's gap, without excitons, local fields, phonons or spin–orbit coupling", "program": "dft", "known_error": "In our tests on 54 crystals with direct gaps over 1.2 eV, it missed the refractive index measured below the gap by 3% on average, while Abbe numbers were about a quarter too high, and absorption near the edge was often only half the measured."}, "notes": ["If p, d or f levels of Tl form a band edge, spin–orbit coupling mixes them, which can shrink the spread between polarisations.", "The onsets share the error of HSE06's gap. In our tests on 150 semiconductors to which it gave 1 to 4 eV, HSE06 missed the measured gap by 0.3 eV on average, and was up to about 1 eV too narrow in ionic ones.", "The remaining notes are on the crystal's structure and ground state.", "The gap in r²SCAN+rVV10 is typically 20 to 30% too narrow, by our tests."], "caution": "Some of these results are doubtful; see the notes after them.", "values": {"refractive_index_at_long_wavelengths": 2.62, "electronic_permittivity": 6.85, "refractive_index_at_589_nm": 3.09, "refractive_index_at_589_nm_by_polarisation": {"at 6° from a": 3.04, "along b": 3.09, "nearly perpendicular to the ab plane": 3.13}, "birefringence_at_long_wavelengths": 0.028, "birefringence_at_589_nm": 0.093, "abbe_number": null, "onset_of_direct_absorption_at_1_per_μm_eV": 1.79, "onset_above_band_gap_eV": 0.07, "onset_of_direct_absorption_at_10_per_μm_eV": 2.46, "direct_absorption_at_589_nm_per_μm": 5.7, "efficiency_of_an_ideal_solar_cell_0.5_μm_thick_by_direct_absorption_percent": 26.4}, "structure": {"cell": {"a": 13.206, "b": 5.95, "c": 5.856, "beta": 116.01}, "sites": [["Li", "4c", 0.1175, 0, 0.8524], ["Tl", "4c", 0.1254, 0.4847, 0.3775], ["Se", "2a", 0, 0.7581, 0], ["Se", "4c", 0.2499, 0.7366, 0.7774], ["S", "2b", 0, 0.231, 0.5]], "relaxed_in": "r²SCAN+rVV10", "starting_structure": "a calculated one from the Open Quantum Materials Database"}, "ground_state": {"method": "r²SCAN+rVV10", "program": "dft", "energy_above_hull_meV_per_atom": 26, "magnetic_order": "none"}, "notes_on_the_results": {"notes": ["Every transition is moved up by 0.51 eV, which makes the least direct gap 1.71 eV, as in HSE06. That is also its band gap.", "The transition across r²SCAN+rVV10's least direct gap, at Γ, is allowed: its Kane energy 2|p|²/m is 1.92 eV, as a mean over polarisations. Another strong transition lies only 0.09 eV higher, and isn't counted.", "Some polarisation reaches 1 per μm at 1.73 eV, and at 1.89 eV all of them do, a spread of 0.16 eV. The first polarisation lies at 13° from a and the last at 41° from c, 88° apart.", "Up to 9 eV, the mean ε₂, smoothed by 0.1 eV, has peaks of 8.2 at 3.0 eV and 6.8 at 7.1 eV.", "Light of 589 nm lies above the direct gap, so the index there is the real part of a complex one, which we haven't tested and which can change fast with the wavelength. The mean index rises by 0.1723 from 656 to 486 nm, for an Abbe number of 12.1, which doesn't count, since the crystal absorbs at or near those wavelengths.", "Sunlight (AM1.5G) offers 22.1 mA/cm² above the band gap of 1.71 eV, of which a film 500 nm thick on a mirror, with no reflection at its front, absorbs 20.3. With only the radiative loss of a perfect absorber with that gap, a film's efficiency would be 26.4%.", "Spin–orbit coupling, which is left out, narrows the least direct gap by 0.08 eV, and may move the onsets by as much."]}, "run_times": {"this_property": ["HSE06 single point with band energies (8 atoms, 75 k-points, bands at 2 k-points): 31 s on 16 vCPUs (Intel Xeon).", "r²SCAN+rVV10 single point with independent-particle optics (8 atoms, 75 k-points, 81 bands, k·p interpolation between the k-points): 77 s on 4 vCPUs (Intel Xeon).", "r²SCAN+rVV10 single point with independent-particle optics (8 atoms, 75 k-points, 1 k-point for the optics, 13 empty bands): 61 s on 4 vCPUs (Intel Xeon).", "Together these used 17 vCPU-minutes."]}}